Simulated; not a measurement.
{"formula": "CoPt3", "space_group": "Pm-3m", "property": "relaxed structure and ground state", "method": {"name": "r²SCANh", "program": "dft", "in_general": "The crystal is relaxed with density functional theory in a plane-wave PAW code, using r²SCANh, a hybrid of r²SCAN with a tenth of exact exchange, with spin. DFT starts from a learned potential's guess (PET-MAD or PET-OMat) where that lies near the starting structure, and from the starting structure too where the guess goes far. A few collinear magnetic orders are tried wherever a moment survives, and the relaxation keeps the starting symmetry unless such an order lowers it. All this is at 0 K, for perfectly ordered crystals, without zero-point energy, spin–orbit coupling, a Hubbard U or long-range dispersion forces. Here r²SCAN relaxes each crystal first and searches its magnetic orders. r²SCANh then relaxes it again on a coarser k-mesh, and its energy is corrected to the usual mesh by the change that r²SCAN shows between the two. That leaves an error of about 2 meV per atom in an insulator, and up to 20 in a metal. Where both functionals give a crystal no moments and a gap of over 0.15 eV, and r²SCAN shows that the coarser mesh displaces its structure, that is corrected in the same way.", "caveats": ["In a magnetic alloy or element, r²SCANh has several states of the d orbitals, and one of lower symmetry may lie below this one. In our tests in HSE06 one did in four of eight such metals, by 0.04 to 0.21 eV per atom. Opposed spins can themselves lower the symmetry and reach such a state, so the difference between the two orders may be off by as much.", "The hcp Co that was compared keeps the crystal's symmetry. In our tests in HSE06, a state of its d orbitals with lower symmetry lay up to 0.11 eV per atom below that, though still above fcc Co."]}, "notes": ["In a magnetic alloy or element, r²SCANh has several states of the d orbitals, and one of lower symmetry may lie below this one. In our tests in HSE06 one did in four of eight such metals, by 0.04 to 0.21 eV per atom. Opposed spins can themselves lower the symmetry and reach such a state, so the difference between the two orders may be off by as much.", "r²SCANh began from r²SCAN's result, and ran on a coarser k-mesh. Its energy is corrected to the usual mesh by the change that r²SCAN shows between the two, which in a metal leaves it uncertain by 5 to 20 meV per atom.", "The hcp Co that was compared keeps the crystal's symmetry. In our tests in HSE06, a state of its d orbitals with lower symmetry lay up to 0.11 eV per atom below that, though still above fcc Co."], "structure": {"cell": {"a": 3.873}, "sites": [["Co", "1a", 0, 0, 0], ["Pt", "3c", 0, 0.5, 0.5]], "relaxed_in": "r²SCANh", "starting_structure": "a measured one from the Crystallography Open Database", "before_relaxation": {"space_group": "Pm-3m", "cell": {"a": 3.831}, "sites": [["Co", "1a", 0, 0, 0], ["Pt", "3c", 0, 0.5, 0.5]]}}, "values": {"volume_Å3_per_atom": 14.53, "density_g_per_cm3": 18.41, "formation_energy_eV_per_atom": -0.241, "band_gap_eV": 0.0, "magnetic_order": "ferromagnetic", "net_spin_moment_μB_per_formula_unit": 3.29, "largest_atomic_spin_moment_μB": 2.43}, "measured": ["Measured at an unlisted temperature: a = 3.831 Å (Geisler and Martin, Journal of Applied Physics 23, 375, 1952; COD 1524398). The relaxed volume is 3.3% larger."], "notes_on_the_results": {"notes": ["Relaxed CoPt₃: space group Pm-3m, 4 atoms in the primitive cell, 14.53 Å³ per atom, 18.41 g/cm³", "Neighbours: Co has 12 Pt at 2.74 Å [cuboctahedron]. Pt has 4 Co at 2.74 Å and 8 Pt at 2.74 Å [cuboctahedron]. The shortest Co–Co distance is 3.87 Å.", "Formation energy: −0.241 eV per atom, from ferromagnetic fcc Co (space group Fm-3m; r²SCANh puts this form 136 meV per atom lower than hcp Co) and fcc Pt (space group Fm-3m, ferromagnetic in the lowest state that our search found in r²SCANh, unlike the real metal).", "Magnetism: ferromagnetic, with a net moment of 3.29 μB per formula unit (μ₀M = 0.660 T). The moments within atomic spheres, whose radii are about 0.4 of each atom's shortest bond and so grow with it, are Co 2.43, Pt 0.35 μB. r²SCAN searched the magnetic orders from six collinear starts, and its best with opposed spins was then relaxed in r²SCANh too. In r²SCANh that lies 112 meV per Co above parallel spins, give or take 80 on these k-meshes. In r²SCAN itself, the best order with opposed spins lies 50 meV per Co above parallel spins.", "r²SCAN had relaxed the crystal to 14.50 Å³ per atom.", "Band gap (r²SCANh): none, so it is a metal."]}, "run_times": {"this_calculation": ["r²SCAN single point, 14 runs: from 3 s (4 atoms, 9×9×9 k-mesh, light settings) to 38 s (8 atoms, 810 k-points, spin-polarised) on 4 vCPUs (Intel Xeon), summing to 2.8 min.", "r²SCAN single point (16 atoms, 256 k-points, spin-polarised, light settings): 11 s on 16 vCPUs (AMD EPYC).", "r²SCAN relaxation (4 atoms, 686 k-points, spin-polarised, 4 steps): 11 s on 4 vCPUs (Intel Xeon).", "r²SCAN relaxation (4 atoms, 3,456 k-points, spin-polarised, 4 steps): 35 s on 16 vCPUs (AMD EPYC).", "r²SCAN single point (8 atoms, 810 k-points, spin-polarised): 58 s on 16 vCPUs (Intel Xeon).", "r²SCANh single point, 4 runs (spin-polarised): from 37 s (4 atoms, 432 k-points) to 2.6 min (8 atoms, 216 k-points) on 16 vCPUs, summing to 6.7 min.", "r²SCANh relaxation, 2 runs (spin-polarised, 4 steps): 6.0 min (4 atoms, 432 k-points) and 8.0 min (8 atoms, 216 k-points) on 16 vCPUs.", "Together these used 6.2 vCPU-hours."]}}